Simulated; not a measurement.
{"title": "On fluorinated α-Al₂O₃(0001), with 10.2 F per nm², one Al atom takes 2 OH in exchange for the surface's halide", "sort": "ligand exchange", "process": "A model of a step in thermal atomic layer etching. Materials and reagents are varied systematically, so this pair needn't be a known or workable etch.", "surface": "fluorinated α-Al₂O₃(0001), with 10.2 F per nm². The reacting atom is one of the top Al atoms, chosen for its bonds to F. As prepared it has 2 O and 2 F as neighbours, of which 1 F is terminal. But the starting surface here is a rebuilt form that a search found, 0.97 eV below the prepared one in r²SCAN+rVV10, in which the Al atom has moved 5.5 Å and has 3 F and 3 O as neighbours.", "notation": "Each energy is that of its equation's right side less the left, so it's negative where energy is released. What isn't in square brackets is a gas.", "series": [{"series": "On fluorides and fluorinated surfaces, a metal atom takes 2 OH in exchange for the surface's halide", "what_changes": "the surface", "here": "fluorinated α-Al₂O₃(0001), with 10.2 F per nm²"}, {"series": "On fluorinated α-Al₂O₃(0001), with 10.2 F per nm², one Al atom takes 2 of an anionic ligand in exchange for the surface's halide", "what_changes": "the ligand", "here": "OH"}, {"series": "On fluorinated α-Al₂O₃(0001), with 10.2 F per nm², one Al atom takes one OH after another", "what_changes": "their number", "here": 2}], "method": {"slab": "The slab was cut from the bulk crystal, with 4 Al–O₃–Al layers, of which the lowest is held. Some of the top layer's O were each exchanged for two F, at places that were sought with the learned potential PET-MAD and ranked in r²SCAN+rVV10. Its back has the same ending, which is held too. For this record DFT relaxed all but the 42 held atoms of the slab's 154 (Al₅₆O₇₀F₂₈), in a periodic cell of 12.58 by 12.58 Å at 120° (1.37 nm²) that is 30 Å high.", "dft": "Plane-wave PAW DFT in our DFT code, with a cutoff of 570 eV (around which the plane waves fade out), the Γ point alone, Gaussian smearing of 0.02 eV and a dipole correction. Each gas is one molecule in a box, at the same cutoff. Structures were converged on r²SCAN+rVV10's own forces, to 0.03 eV/Å unless a doubt says otherwise, by our optimiser, in which a learned potential only chooses the next point. Each energy is then a single point with a search for lower electronic states, magnetic ones included. The values in HSE06-D3(BJ), rev-vdW-DF2, RPBE and ωB97M-V are such single points on r²SCAN+rVV10's structures, and not those methods' own minima or saddles. RPBE has no dispersion term, so can put a state that dispersion binds, as it does a large adsorbed molecule, far too high.", "search": "Each changed surface was searched with the potential PET-MAD-S 1.6, learned from r²SCAN without spin, with D3(BJ) added, in 432 to 672 relaxations from random starts, short hot dynamics, ligands placed anew and hops of anions. Only forms in which every ligand is whole and bonded to the reacting atom, and no other metal atom has moved by over 1.6 Å, were counted. Those counts include a deeper search, from new starts and with more moves of anions, for the starting surface, the surface with 1 OH on its Al atom and 1 F fewer, the surface with 2 OH on its Al atom and 2 F fewer and the surface without its Al atom and 3 F. The prepared surface stays the start unless DFT puts another form over 0.1 eV lower. A further search began from a form of the state before that DFT had relaxed. The vacancy was also searched without the limit on moves, which found nothing over 0.1 eV below the given form. More starts were then made from these states' forms and their relatives' (with other ligands, or more or fewer, on this slab or a like one), and most were first relaxed and ranked with a second learned potential. Such a start led DFT to the given form of [the starting surface], [the surface with 1 OH on its Al atom and 1 F fewer], [the surface with 2 OH on its Al atom and 2 F fewer] and [the surface without its Al atom and 3 F]. This record's counts and times leave out that ranking, and the starts that weren't kept. Molecules' shapes and spins were searched with the learned potential OrbMol-v2. DFT relaxed the lowest one or few of each, and its own lowest is given. A lower form may exist."}, "known_errors": ["This sort missed our check against the temperatures at which chlorosilanes and TiCl₄ begin to etch fluoride powders, which tests only an order. Over 17 cases, the energy of an atom's whole removal from one flat face in r²SCAN+rVV10 put 28 of 38 like pairs (74%) in the measured order, where the mark was 75% and chance gives 50%. Those cases rest on seven slabs, and no other ligand or sort of surface was tested.", "A search with twice the effort and another seed led DFT to a form of one of the changed surfaces over 0.1 eV lower in 11 of 46 repeated cases (by up to 1.33 eV). Those repeats were made without any deeper search. On halides, slabs with 1.5 to 2.1 times the atoms changed 12 cases' energies by 0.076 eV on average (2.1% of their mean size), and by at most 0.22. VASP, on the same structures and where it found the same total moments, changed 26 cases' energies by 0.035 eV on average (1.3% of their mean size), and by at most 0.18. A finer k-mesh changed 24 cases' energies by 0.007 eV on average (0.2% of their mean size), and by at most 0.08.", "With two or more ligands on the atom, one search alone can miss a far lower form. ", "Molecules and crystals passed our check of the changes between like cases, against measured or tabulated enthalpies, which include the vibrations that these energies lack. r²SCAN+rVV10's mean errors, with their shares of the enthalpies' mean size, were 0.17 eV (5%) for 19 sublimations of halides, 0.10 eV (9%) for 13 gaseous dimers and adducts, 0.31 eV (33%) for 9 gas reactions that each exchange two to four F for Cl (half of it from InF₃ alone) and 0.33 eV (35%) for 4 reactions that form gaseous acetylacetonates. In the first two groups its values mostly lie above the enthalpies. On r²SCAN+rVV10's structures the four shares were 4, 8, 50 and 52% in HSE06-D3(BJ); 11, 10, 39 and 46% in rev-vdW-DF2; 43, 42, 41 and 53% in RPBE; 4, 5, 35 and 24% in ωB97M-V.", "Energies are electronic ones, extrapolated to no smearing, with no zero-point, thermal or entropy terms and no spin–orbit coupling. They hold for this slab and coverage, and the slab's size wasn't varied for this case.", "These are differences between minima. No barrier was calculated, nor any decomposition of the ligands, and each gas is the one written molecule, though some would condense or form larger ones."], "values": [{"quantity": "energy to take up the last ligand from its acid", "definition": "[the surface with 1 OH on its Al atom and 1 F fewer] + H₂O → [the surface with 2 OH on its Al atom and 2 F fewer] + HF", "eV": {"r²SCAN+rVV10": 0.02, "HSE06-D3(BJ)": -0.04, "rev-vdW-DF2": 0.01, "RPBE": 0.1, "ωB97M-V": -0.01}, "agreement": "The 4 methods with dispersion lie on both sides of zero, and span 0.06 eV."}, {"quantity": "energy for the atom to leave with its ligands", "definition": "[the surface with 2 OH on its Al atom and 2 F fewer] → [the surface without its Al atom and 3 F] + AlF(OH)₂", "eV": {"r²SCAN+rVV10": 5.51, "HSE06-D3(BJ)": 5.42, "rev-vdW-DF2": 4.94, "RPBE": 3.76, "ωB97M-V": 5.39}, "agreement": "The 4 methods with dispersion agree on the sign, and span 0.57 eV, or 10% of r²SCAN+rVV10's value. RPBE, without dispersion, has the same sign as r²SCAN+rVV10."}, {"quantity": "energy for the atom to leave as its plain halide", "definition": "[the starting surface] → [the surface without its Al atom and 3 F] + AlF₃", "eV": {"r²SCAN+rVV10": 4.46, "HSE06-D3(BJ)": 4.29, "rev-vdW-DF2": 3.89, "RPBE": 2.86, "ωB97M-V": 4.3}, "agreement": "The 4 methods with dispersion agree on the sign, and span 0.57 eV, or 13% of r²SCAN+rVV10's value. RPBE, without dispersion, has the same sign as r²SCAN+rVV10."}, {"quantity": "energy of the whole removal from this site", "definition": "[the starting surface] + 2 H₂O → [the surface without its Al atom and 3 F] + AlF(OH)₂ + 2 HF", "eV": {"r²SCAN+rVV10": 5.39, "HSE06-D3(BJ)": 5.18, "rev-vdW-DF2": 4.8, "RPBE": 3.81, "ωB97M-V": 5.21}, "agreement": "The 4 methods with dispersion agree on the sign, and span 0.59 eV, or 11% of r²SCAN+rVV10's value. RPBE, without dispersion, has the same sign as r²SCAN+rVV10."}], "states": {"about": "All of these are r²SCAN+rVV10's, unless a key names another method. An atom's number is its place in the cell, and a bonded neighbour is any atom within about 1.3 times the sum of the covalent radii. A slab's gap and edges are those of the whole thin slab at its k-points, surface states and underside included, so they aren't the material's own. Where a molecule has no bound empty level, its LUMO is a state of its box. The dipole is the whole cell's, and is positive where its positive end is on top. Numbers differ from state to state. Positions are those of the reacting atom, its ligands and their bonded neighbours, or of the atoms around a vacancy, with the vacuum along +z.", "each": [{"state": "the starting surface", "formula": "Al₅₆O₇₀F₂₈", "other_starts_relaxed_by_dft_lie_higher_by_eV": [0.2, 0.27, 0.4, 0.97], "bonded_neighbours_Å": {"Al144": "F136 1.73, F149 1.85, F150 1.91, O127 1.89, O125 1.92, O121 1.93"}, "bonds_that_tie_it_to_the_surface_Å": {"Al144": [1.73, 1.85, 1.89, 1.91, 1.92, 1.93]}, "bader_charges_e": {"Al144": 2.62}, "gap_eV": {"r²SCAN+rVV10": 5.84, "HSE06-D3(BJ)": 6.89}, "band_edges_from_the_vacuum_eV": {"r²SCAN+rVV10": {"highest_filled": -8.89, "lowest_empty": -3.05}, "HSE06-D3(BJ)": {"highest_filled": -9.8, "lowest_empty": -2.9}}, "dipole_e_Å": 0.89, "positions_Å": "O121 10.51 3.51 14.92; O125 9.64 1.13 14.73; O127 12.09 1.51 14.76; F136 9.49 2.67 16.96; Al144 10.77 1.96 16.04; F149 10.54 0.27 16.77; F150 12.40 2.51 16.88"}, {"state": "the surface with 1 OH on its Al atom and 1 F fewer", "formula": "Al₅₆HO₇₁F₂₇", "other_starts_relaxed_by_dft_lie_higher_by_eV": [0.16, 0.3, 0.3, 0.38, 1.2, 1.55, 1.55], "bonded_neighbours_Å": {"Al144": "F136 1.73, F149 1.87, O127 1.89, O154 1.90, O125 1.93, O121 1.95"}, "bonds_that_tie_it_to_the_surface_Å": {"Al144": [1.73, 1.87, 1.89, 1.93, 1.95]}, "ligands'_bonds_to_metal_atoms_Å": ["OH: O154–Al144 1.90, O154–Al145 1.80"], "rise_from_its_starting_place_Å": 0.02, "bader_charges_e": {"Al144": 2.62, "O154": -1.49, "sum over the ligands": -0.84}, "gap_eV": {"r²SCAN+rVV10": 5.82, "HSE06-D3(BJ)": 6.83}, "dipole_e_Å": 1.25}, {"state": "the surface with 2 OH on its Al atom and 2 F fewer", "formula": "Al₅₆H₂O₇₂F₂₆", "other_starts_relaxed_by_dft_lie_higher_by_eV": [0.24, 0.29, 0.29, 0.31, 0.89, 1.57, 1.88], "bonded_neighbours_Å": {"Al144": "F149 1.74, O153 1.88, O127 1.91, O155 1.92, O125 1.93, O121 1.98"}, "bonds_that_tie_it_to_the_surface_Å": {"Al144": [1.74, 1.91, 1.93, 1.98]}, "ligands'_bonds_to_metal_atoms_Å": ["OH: O153–Al143 1.82, O153–Al144 1.88", "OH: O155–Al144 1.92, O155–Al145 1.80"], "rise_from_its_starting_place_Å": 0.05, "bader_charges_e": {"Al144": 2.61, "O153": -1.48, "O155": -1.48, "sum over the ligands": -1.7}, "gap_eV": {"r²SCAN+rVV10": 5.78, "HSE06-D3(BJ)": 6.76}, "band_edges_from_the_vacuum_eV": {"r²SCAN+rVV10": {"highest_filled": -8.18, "lowest_empty": -2.4}, "HSE06-D3(BJ)": {"highest_filled": -9.07, "lowest_empty": -2.31}}, "dipole_e_Å": 1.46, "positions_Å": "O121 10.51 3.51 14.91; O125 9.64 1.13 14.75; O127 12.09 1.51 14.76; Al143 9.90 -0.56 15.31; Al144 10.78 1.93 16.08; Al145 13.45 2.43 15.44; F149 9.50 2.70 16.97; O153 10.50 0.23 16.83; H154 11.10 -0.21 17.44; O155 12.42 2.48 16.92; H156 12.50 3.01 17.72"}, {"state": "H₂O", "formula": "H₂O", "bonded_neighbours_Å": {"H1": "O2 0.96"}, "bader_charges_e": {"H1": 0.57, "O2": -1.14}}, {"state": "HF", "formula": "HF", "bonded_neighbours_Å": {"H1": "F2 0.92"}, "bader_charges_e": {"H1": 0.72, "F2": -0.72}}, {"state": "the surface without its Al atom and 3 F", "formula": "Al₅₅O₇₀F₂₅", "other_starts_relaxed_by_dft_lie_higher_by_eV": [0.55, 0.56, 0.66, 0.76, 0.76, 0.93], "bonded_neighbours_Å": {"O125": "Al143 1.69, Al119 1.81, Al106 1.92", "O127": "Al144 1.74, Al113 1.78, Al106 1.87", "O121": "Al141 1.74, Al117 1.78, Al106 1.86", "Al141": "F147 1.64, F134 1.88, O133 1.74, O121 1.74", "Al143": "O125 1.69, O120 1.70, O129 1.71", "F148": "Al144 1.64", "Al119": "O133 1.77, O125 1.81, O88 1.90, O101 1.94, O98 2.00, F136 1.81", "F136": "Al119 1.81, Al110 1.83"}, "gap_eV": {"r²SCAN+rVV10": 5.66, "HSE06-D3(BJ)": 6.65}, "dipole_e_Å": 0.97, "positions_Å": "Al119 8.04 1.61 13.92; O121 10.47 3.60 14.77; O125 9.54 1.13 14.81; O127 12.18 1.55 14.78; F136 6.96 0.37 14.67; Al141 8.96 3.99 15.53; Al143 9.84 -0.53 15.00; F148 13.44 2.67 17.14"}, {"state": "AlF(OH)₂", "formula": "AlH₂O₂F", "other_starts_relaxed_by_dft_lie_higher_by_eV": [0.05], "bonded_neighbours_Å": {"Al1": "F2 1.64, O3 1.68, O5 1.68"}, "bader_charges_e": {"Al1": 2.57, "F2": -0.88, "O3": -1.44, "O5": -1.45}, "homo_lumo_gap_eV": {"r²SCAN+rVV10": 6.73, "HSE06-D3(BJ)": 7.56}, "positions_Å": "Al1 8.18 7.83 8.15; F2 8.76 7.99 6.62; O3 7.12 6.56 8.44; H4 6.74 6.39 9.30; O5 8.64 8.88 9.38; H6 9.24 9.62 9.26"}, {"state": "AlF₃", "formula": "AlF₃", "bonded_neighbours_Å": {"Al1": "F4 1.63, F3 1.63, F2 1.63"}, "bader_charges_e": {"Al1": 2.6, "F4": -0.87}}]}, "run_times": ["r²SCAN+rVV10 relaxation in our DFT code, with the learned potential PET-MAD choosing the steps, 36 runs (150 to 156 atoms): 70 to 645 s each on 16 vCPUs (AMD EPYC, AMD EPYC 9755, Intel Xeon, Intel Xeon 6975P-C).", "r²SCAN+rVV10 single point in our DFT code, with a search for lower electronic states, 35 runs (150 to 156 atoms): 54 to 229 s each on 16 vCPUs (AMD EPYC, AMD EPYC 9755, Intel Xeon, Intel Xeon 6975P-C).", "search for low forms with the learned potential PET-MAD and D3(BJ), 12 runs (150 to 156 atoms): 872 to 7,473 s each on 16 vCPUs (AMD EPYC, Intel Xeon).", "search for low forms with the learned potential PET-MAD and D3(BJ), 2 runs (154 atoms): 2,964 to 3,187 s each on 32 vCPUs (AMD EPYC, Intel Xeon).", "rev-vdW-DF2 single point in our DFT code, with a search for lower electronic states, 5 runs (150 to 156 atoms): 95 to 110 s each on 16 vCPUs (AMD EPYC 9755).", "RPBE single point in our DFT code, with a search for lower electronic states, 5 runs (150 to 156 atoms): 62 to 79 s each on 16 vCPUs (AMD EPYC 9755).", "HSE06-D3(BJ) single point in our DFT code, with a search for lower electronic states, 5 runs (150 to 156 atoms): 13 to 21 s each on one H100.", "ωB97M-V single point in our DFT code, with a search for lower electronic states, 5 runs (150 to 156 atoms): 32 to 44 s each on one H100.", "search for a molecule's low forms with the learned potential OrbMol-v2, 4 runs (2 to 6 atoms): 8 to 21 s each on 8 vCPUs (AMD EPYC).", "r²SCAN+rVV10 relaxation of a molecule in our DFT code, with the learned potential OrbMol-v2 choosing the steps, 5 runs (2 to 6 atoms): 12 to 52 s each on 16 vCPUs (AMD EPYC, Intel Xeon).", "r²SCAN+rVV10 single point of a molecule in our DFT code, with a search for lower electronic states, 5 runs (2 to 6 atoms): 29 to 92 s each on 8 vCPUs (AMD EPYC, Intel Xeon).", "rev-vdW-DF2 single point of a molecule in our DFT code, with a search for lower electronic states, 4 runs (2 to 6 atoms): 18 to 58 s each on 8 vCPUs (AMD EPYC, Intel Xeon).", "RPBE single point of a molecule in our DFT code, with a search for lower electronic states, 4 runs (2 to 6 atoms): 9 to 33 s each on 8 vCPUs (AMD EPYC, Intel Xeon).", "HSE06-D3(BJ) single point of a molecule in our DFT code, with a search for lower electronic states, 4 runs (2 to 6 atoms): 19 to 61 s each on 8 vCPUs (AMD EPYC, Intel Xeon).", "ωB97M-V single point of a molecule in our DFT code, with a search for lower electronic states, 4 runs (2 to 6 atoms): 63 to 203 s each on 8 vCPUs (AMD EPYC, Intel Xeon)."]}